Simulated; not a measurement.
{"formula": "Bi6HfO8(PO4)2", "space_group": "C2", "property": "point defect", "of": {"defect": "interstitial Hf"}, "method": {"name": "r²SCAN supercell at one k-point, searched from several starting structures in PBEsol, corrected for its size, and set against HSE06's band edges", "program": "VASP 6.6.1, with our DFT code for the band edges and the permittivity, and pydefect 0.10.1 for the correction"}, "notes": ["Charges from +5 to 0 were calculated, in a supercell of 75 atoms whose images lie 11.3 Å apart. There, at one mean-value k-point, away from Γ, VASP relaxed 15 defect structures with PBEsol, and then, with r²SCAN, the best at each charge that the defect held. A relaxation stops, often at its first step in the second functional, once it is predicted to gain under 4 meV more in the first or 8 meV in the second, and that gain is counted. One that runs out of steps may have up to 50 meV left. The size correction (after Kumagai and Oba) uses a static permittivity of 19 to 47 by axis.", "The remaining notes are on the crystal's structure and ground state.", "With spin–orbit coupling a gap in r²SCAN is usually too narrow, so it needn't be nearer the real one than the gap without."], "values": {"host_band_gap_eV": 4.11, "stable_charges": [5, 4, 2, 1, 0], "further_charges_may_be_stable": true, "transition_levels": [{"charges": "+5/+4", "above_valence_band_eV": 0.7, "below_conduction_band_eV": 3.42}, {"charges": "+4/+2", "above_valence_band_eV": 2.03, "below_conduction_band_eV": 2.08}, {"charges": "+2/+1", "above_valence_band_eV": 3.65, "below_conduction_band_eV": 0.46}, {"charges": "+1/0", "above_valence_band_eV": 4.05, "below_conduction_band_eV": 0.06}], "formation_energy_with_fermi_level_at_valence_band_top_eV": {"+5": -5.7, "+4": -5.01, "+3": -2.93, "+2": -0.94, "+1": 2.71, "0": 6.77}, "formation_energy_with_fermi_level_in_mid_gap_eV": 3.17, "growth_for_these_energies": {"favours_the_defect": "most", "chemical_potentials_from_elements_at_0_K_eV": {"Hf": -6.91}, "in_equilibrium_with": ["elemental Bi", "solid HfO₂ from the Materials Project", "solid BiPO₄ from the Materials Project"]}, "opposite_growth": {"chemical_potentials_from_elements_at_0_K_eV": {"Hf": -9.55}, "in_equilibrium_with": ["O₂ gas at 1000 K and 1 bar", "solid Bi₃O₃(PO₄) (structure by analogy)"], "adds_to_formation_energy_eV": 2.64}, "unpaired_electrons": {"+5": 1, "+4": 0, "+2": 0, "+1": 1, "0": 0}, "capture_of_a_carrier": {"charge_before": 3, "captures": "hole", "zero_phonon_line_eV": 2.08, "relaxation_energy_eV": 1.26, "mean_phonon_energy_meV": 32, "huang_rhys_factor": 38.8, "classical_barrier_to_nonradiative_capture_eV": 0.13, "emission_peak_if_radiative_eV": 0.82, "emission_width_at_300_K_eV": 0.64}}, "structure": {"cell": {"a": 15.581, "b": 5.458, "c": 11.429, "beta": 132.78}, "sites": [["Bi", "4c", 0.0089, 0, 0.3503], ["Bi", "4c", 0.1654, 0.4974, 0.6786], ["Bi", "4c", 0.1799, 0.5556, 0.0174], ["Hf", "2a", 0, 0.9827, 0], ["P", "4c", 0.1326, 0.4794, 0.2774], ["O", "2b", 0, 0.2493, 0.5], ["O", "2b", 0, 0.7638, 0.5], ["O", "4c", 0.0507, 0.6972, 0.166], ["O", "4c", 0.0683, 0.2427, 0.172], ["O", "4c", 0.1383, 0.4644, 0.4144], ["O", "4c", 0.1465, 0.7367, 0.8189], ["O", "4c", 0.1474, 0.2304, 0.8142], ["O", "4c", 0.1529, 0.9294, 0.058], ["O", "4c", 0.2486, 0.5017, 0.318]], "relaxed_in": "r²SCAN", "starting_structure": "a guess, made by putting other elements into another crystal's structure, and relaxing or resizing it with learned potentials"}, "ground_state": {"method": "r²SCAN", "program": "our DFT code", "energy_above_hull_meV_per_atom": 0, "magnetic_order": "none"}, "notes_on_the_results": {"notes": ["Aligned by the mean electrostatic potential, HSE06's valence-band top lies 0.53 eV below r²SCAN's, and its conduction-band bottom 0.22 eV above r²SCAN's, whose gap is 3.36 eV with the supercell's settings. These values leave out spin–orbit coupling, which narrows the ground state's gap by 0.35 eV. Unless it is said below, a deep level stays put while those edges move, so its depth changes by that edge's shift.", "The level (+4/+2) takes more than one electron at once, but there the charge +3 lies 0.04 eV higher, so near that a negative U isn't shown.", "At a charge of +4, it has 5 O at 1.98 to 2.05 Å, and one Bi atom has moved 1.5 Å away from it. At a charge of +5, with one unpaired electron and 64% of the atoms' spin on two O and one Bi, it has 5 O at 1.97 to 2.04 Å, and one Bi atom has moved 1.5 Å away from it. At a charge of +2, it has 4 O at 1.99 to 2.02 Å, and one Bi atom has moved 2.0 Å away from it. At a charge of +1, with one unpaired electron and 57% of the atoms' spin on one Bi, it has 4 O at 2.00 to 2.03 Å, and one Bi atom has moved 2.0 Å away from it. At a charge of 0, it has 5 O at 1.96 to 2.23 Å, and one Bi atom has moved 1.6 Å away from it.", "From its element at 0 K, whatever else that would form, it costs 6.91 eV less.", "At a charge of +3 the defect can capture a hole from the valence-band top, which frees 2.08 eV. The atoms then move, by 9.6 amu^½ Å in mass-weighted distance, and give 1.26 eV to phonons, so the emission peaks at 0.82 eV. Of that relaxation, 0.11 eV is the correction for the cell's size, mostly for the ions' polarisation beyond it. The motion and its forces are only those within the cell. By the forces that set off that motion, the phonons' mean energy is 32 meV, and so the Huang–Rhys factor is 39. That makes the band 0.48 eV wide at half its height in the cold, and 0.64 eV at 300 K. The two states' parabolas cross 0.13 eV up, which is the classical barrier to capture without light. Any error in HSE06's gap passes into these energies. This capture is at the level (+4/+3), 2.08 eV above the valence-band top and 2.04 eV below the conduction-band bottom. That isn't among the levels above, since the state at a charge of +3 misses being stable by 0.04 eV where it comes nearest. In that state, with one unpaired electron and 64% of the atoms' spin on one Bi, it has 5 O at 1.99 to 2.07 Å, and one Bi atom has moved 1.6 Å away from it. Stiff modes rule the phonons' mean energy, so the Huang–Rhys factor is a lower bound. This isn't the light of a transition within Hf's own d or f shells, which wasn't calculated. The hole is taken from its band's edge, though by this method it first traps itself in this crystal, by 0.53 eV, which would lower the zero-phonon line by as much. In our tests in GaN, this method's emission peaks were 0.15 to 0.9 eV too low.", "At a charge of 0 at least one starting structure didn't settle, or rearranged the whole cell, and is left out. Where Hf has a partly filled d or f shell, its levels are less sure, since r²SCAN misplaces such a shell. No run was made at a negative charge, since the search stops where PBEsol shows no level of the defect's own for more electrons, so such a state isn't ruled out. At a charge of +5 the correction for the cell's size is 1.9 eV. It takes the charge as a point, and hasn't been tested here at so high a charge, so what rests on that state is less sure than usual.", "O₂ is taken as no richer than at 1000 K and 1 bar, and all else is at 0 K. With the Fermi level less than 1.25 eV above the valence-band top its energy is below zero, so it would form until it had pushed the Fermi level back.", "The size correction reaches 1.9 eV, so the energy at a charge of +5 and +4 is less sure. Each charge's spin was chosen at a k-point that splits degenerate levels, and in PBEsol unless another came close there, so a higher one may be the true one. Only its likeliest places were calculated, so a lower one may have been missed. At a charge of +2 and +1 it has pushed one Bi so far that it may have taken that atom's site, and left that atom as the interstitial. The two may then cost less apart. Only the nearest neighbours are listed, so longer bonds may be left out. In such a compound of Bi, HSE06's gap may be too wide as well as too narrow, and the levels' depths err with it. The edges' error also passes into the formation energies of charged states, and of those with a shallow or localised carrier.", "The remaining notes are on the crystal's structure and ground state.", "Without spin–orbit coupling, a wide gap in r²SCAN of an oxide of Bi is typically within about 10% of the measured edge of absorption."], "on_the_method": {"known_error": "This sort of defect wasn't checked systematically, but donors' levels deeper than 0.1 eV were 0.4 eV from measured ones on average, and anion vacancies' 0.6 eV; formation energies were 0.5 eV off for Schottky and Frenkel pairs, nearly all in halides, and a like calculation of neutral oxygen vacancies was 0.8 eV off."}}, "run_times": {"this_property": ["Our DFT code, r²SCAN single point (25 atoms, 24 k-points): 18 s on 4 vCPUs (AMD EPYC).", "Our DFT code, HSE06 single point with band energies (25 atoms, 24 k-points, bands at 1 k-point): 2.7 min on 16 vCPUs (AMD EPYC).", "Our DFT code, r²SCAN single point with band energies (25 atoms, 72 k-points, bands at 4 k-points): 15 s on 16 vCPUs (AMD EPYC).", "Our DFT code, r²SCAN DFPT Γ-point phonons, permittivity and Born charges with their ground state (25 atoms, 24 k-points, further k-points of its own for the field's response): 1.8 min on 16 vCPUs (AMD EPYC).", "Our DFT code, r²SCAN DFPT Γ-point phonons with their ground state (25 atoms, 120 k-points): 4.3 min on 16 vCPUs (AMD EPYC).", "pydefect, finite-size charge corrections, 20 runs: 2 to 3 s each on 4 vCPUs, summing to 49 s.", "Its runs, timed or not, include those on the perfect crystal, and any on an element, but not those behind its hull of competing phases."]}}